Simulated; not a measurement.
{"formula": "Ge3As4", "space_group": "P-43m", "property": "band gap", "method": {"name": "HSE06, without phonons or spin–orbit coupling, but for the values that name the coupling", "program": "dft"}, "notes": ["HSE06's band edges were sought on its k-mesh, at points where the ground state's bands lie at or near their edges, and where its own levels pointed to a narrower gap. So a place that symmetry doesn't fix is usually taken from those bands, and is only rough.", "Coordinates of k are in the reciprocal axes of the conventional cell."], "structure": {"cell": {"a": 5.463}, "sites": [["Ge", "3c", 0, 0.5, 0.5], ["As", "4e", 0.2207, 0.2207, 0.2207]], "relaxed_in": "r²SCAN", "starting_structure": "a calculated one from the Materials Project"}, "values": {"band_gap_eV": 0.64, "gap_type": "indirect", "valence_top_at": "near k = (0.14, 0.14, 0)", "conduction_bottom_at": "Γ", "least_direct_gap_eV": 0.72, "least_direct_gap_at": "Γ", "band_gap_with_spin_orbit_eV": 0.62}, "ground_state": {"method": "r²SCAN", "program": "dft", "energy_above_hull_meV_per_atom": 56, "band_gap_eV": 0.4, "magnetic_order": "none"}, "notes_on_the_results": {"notes": ["At their nearest, the two edges' k-points lie 0.23 Å⁻¹ apart.", "The gap with spin–orbit coupling is HSE06's, less the 0.02 eV that the coupling takes from the gap in r²SCAN on this structure."], "on_the_method": {"known_error": "In our tests on 27 semiconductors to which it gave under 1 eV, HSE06 missed the measured gap by 0.2 eV on average."}}, "run_times": {"this_property": ["HSE06 single point with band energies (7 atoms, 5×5×5 k-mesh, bands at 3 k-points): 47 s on 16 vCPUs (AMD EPYC).", "r²SCAN+SOC single point with band energies (7 atoms, 5×5×5 k-mesh, with a search for the band edges over many further k-points): 27 s on 16 vCPUs (AMD EPYC).", "Together these used 20 vCPU-minutes.", "Of these, the runs added for a study of the band edges with spin–orbit coupling (methods run: r²SCAN+SOC) used 7.2 vCPU-minutes.", "A calculation may also rest on runs that weren't added for it."]}}